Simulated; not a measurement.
{"formula": "FeTa4S8", "space_group": "P6_3/mmc", "property": "orbital make-up of the electronic states", "method": {"name": "r²SCAN, with Löwdin's projections of the states", "program": "our DFT code", "known_error": "In our tests on 61 crystals, our DFT code and VASP agreed within 0.05 eV on a centre and 1 point on a share nine times in ten, but another choice of orbitals often changes a share by 10 to 60% of itself, and typically moves a centre by 0.1 eV, or by 0.3 for an early metal's d and 0.7 for a metal's p."}, "notes": ["Our DFT code projects the states on free atoms' orbitals, made orthogonal by Löwdin's method, and our own script averages over energy, so counts and shares are approximate.", "A shell's centre is the mean energy of the middle 80% of its filled states, over all its element's atoms, and its marks are the means around their 10% and 90% points. Its count includes its share of the bonds, so a formally empty shell has one too.", "Energies are from the Fermi level, and states are counted down to −12 eV, or −17 for Ta 5d and S 3p. A shell may have gaps between its marks, so its centre is a mean and needn't be a level. Weight in a distant band can pull a mark far out, and the centre too.", "Densities of states are of both spins, and are converged to about 5%, except beside narrow peaks and in dips. Those at the Fermi level are averaged over about 0.1 eV, so beside a steep edge they take in its tail.", "The rest of the states lies in shells that aren't named, such as most elements' outer s, or in no orbital, as between the atoms. Most metals' empty p shells aren't projected on, so their neighbours' counts and shares take in part of that weight.", "These states are calculated without spin–orbit coupling, which would split Ta 5d.", "The remaining notes are on the crystal's structure and ground state.", "Without a U, r²SCAN can turn an insulating sulfide or selenide with moments into a metal, as r²SCAN did GaV₄S₈ in our tests, though most such metals had no gap in HSE06 either.", "r²SCAN can give a metal moments that are too large, or that the real one lacks, and can choose the wrong order."], "caution": "The crystal's structure or ground state is in some doubt; see the notes after the results.", "values": {"filled_shells": {"Fe 3d": {"electrons_per_atom": 6.4, "centre_eV": -3.05, "lower_mark_eV": -5.4, "upper_mark_eV": -0.4}, "Ta 5d": {"electrons_per_atom": 3.9, "centre_eV": null, "lower_mark_eV": null, "upper_mark_eV": -0.4}, "S 3p": {"electrons_per_atom": 4.5, "centre_eV": -3.89, "lower_mark_eV": -6.1, "upper_mark_eV": -1.8}}, "states_at_the_fermi_level_per_eV_per_atom": 0.37, "mean_states_per_eV_per_atom_in_ranges_from_the_fermi_level": {"−1.5 to 0 eV": 0.43, "−0.3 to 0 eV": 0.57, "0 to 0.3 eV": 0.25, "0 to 1.5 eV": 0.22}, "shares_at_the_fermi_level_percent": {"Ta 5d": 56, "Fe 3d": 20, "S 3p": 18, "the rest": 6}, "states_at_the_fermi_level_per_eV_per_atom_of_its_element": {"Fe 3d": 0.98, "Ta 5d": 0.68, "S 3p": 0.11}}, "structure": {"cell": {"a": 6.66, "c": 12.291}, "sites": [["Fe", "2a", 0, 0, 0], ["Ta", "2b", 0, 0, 0.25], ["Ta", "6h", 0.4936, 0.9872, 0.25], ["S", "4f", "1/3", "2/3", 0.1201], ["S", "12k", 0.1675, 0.335, 0.6239]], "relaxed_in": "r²SCAN", "starting_structure": "a calculated one from the Materials Project"}, "ground_state": {"method": "r²SCAN", "program": "our DFT code", "energy_above_hull_meV_per_atom": 0, "magnetic_order": "ferromagnetic"}, "notes_on_the_results": {"notes": ["Part of Ta 5d lies far down, among the s bands, which pull its lower mark down to −9.8 eV, and can pull its centre too, which comes out at −3.31 eV, so neither is given as a value.", "Within 1.5 eV of the Fermi level the density of states, per eV and atom and averaged over about 0.1 eV, is highest (0.73) at −0.40 eV. It stays above half of that from −0.83 to +0.08 eV. Within 1.5 eV of the Fermi level it is lowest (0.092) at +1.25 eV.", "The remaining notes are on the crystal's structure and ground state.", "A distortion to a lower symmetry shifts atoms by up to 0.03 Å, which is averaged out in the structure that is given."]}, "run_times": {"this_property": ["Our DFT code, r²SCAN single point with density of states (26 atoms, 108 k-points, 864-point k-mesh for the density of states, spin-polarised): 9.2 min on 16 vCPUs (AMD EPYC)."]}}